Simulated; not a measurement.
{"formula": "Na3NdEr2Se6", "space_group": "C2/m", "property": "effective masses", "method": {"name": "r²SCAN+rVV10 without spin–orbit coupling or phonons, as the bare bands' conductivity masses, averaged over each edge's carriers at 300 K", "program": "Our DFT code and BoltzTraP2 26.3.1", "known_error": "We have no test with 4f electrons in the core, and in our tests against HSE06 with spin–orbit coupling, r²SCAN's mean masses were 8% off for the electrons of 12 semiconductors and 13% off for the holes of nine, which were mostly too light."}, "notes": ["A carrier's mass is the harmonic mean over directions.", "The distance to the next band is the least at one k-point, among the states within 0.1 eV of the edge.", "Real 4f levels, which are left out, can lie within the gap, and then take the place of a band edge.", "Coordinates of k are in the reciprocal axes of the conventional cell.", "The remaining notes are on the crystal's structure and ground state.", "Nd and Er are calculated as trivalent, with their 4f electrons held in the core, so those moments and levels are left out. Their PAW files are pslibrary's, regenerated with an added f projector that was set by agreement with VASP.", "The gap in r²SCAN+rVV10 is usually too narrow, but the 4f levels that are left out, above all Pr's and Tb's, can really lie inside a wide gap, and make the real one narrower still."], "structure": {"cell": {"a": 7.148, "b": 12.384, "c": 7.272, "beta": 109.17}, "sites": [["Na", "2a", 0, 0, 0], ["Na", "4g", 0, 0.3354, 0], ["Nd", "2d", 0, 0.5, 0.5], ["Er", "4h", 0, 0.167, 0.5], ["Se", "4i", 0.2341, 0, 0.7341], ["Se", "8j", 0.25, 0.3281, 0.7336]], "relaxed_in": "r²SCAN+rVV10", "starting_structure": "a calculated one from the Alexandria database"}, "values": {"electron_mass_mₑ": 0.5, "electron_masses_by_direction_mₑ": {"along a": 0.44, "along b": 0.45, "normal to the ab plane": 0.66}, "electron_density_of_states_mass_mₑ": 1.3, "effective_density_of_conduction_states_at_300_K_per_cm3": 3.7e+19, "conduction_bottom_at": "zone-boundary point k = (0.5, 0.5, −0.5)", "distance_to_the_next_conduction_band_eV": 0.36, "hole_mass_mₑ": 0.81, "hole_masses_by_direction_mₑ": {"along b": 0.61, "along a": 0.62, "normal to the ab plane": 2.3}, "hole_density_of_states_mass_mₑ": 1.5, "effective_density_of_valence_states_at_300_K_per_cm3": 4.5e+19, "valence_top_at": "Γ", "distance_to_the_next_valence_band_eV": 0.0}, "ground_state": {"method": "r²SCAN+rVV10", "program": "our DFT code", "energy_above_hull_meV_per_atom": 5, "magnetic_order_without_4f_moments": "none"}, "notes_on_the_results": {"notes": ["Two bands meet at the valence top, to within 5 meV."]}, "run_times": {"this_property": ["Our DFT code, r²SCAN+rVV10 single point with band energies, 6 runs (12 atoms, 36 k-points): from 7 s (bands at 136 k-points) to 29 s (bands at 320 k-points) on 16 vCPUs, summing to 2.0 min.", "BoltzTraP2, band interpolation and Boltzmann transport (12 atoms, 6 bands, 702 irreducible k-points): 26 s on 4 vCPUs (Intel Xeon).", "Together these used 34 vCPU-minutes."]}}